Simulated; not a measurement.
{"material": "HfO2 with Gd on 12.5% of the cation sites, Ce on 6.25% of the cation sites and compensating vacancies on 3.12% of the O sites, stress-free", "series": ["Fluorite oxides with 4 Gd on cation sites, 2 Ce on cation sites and 2 anion vacancies, in a cell of 32 formula units, stress-free: the host changes", "HfO2 with 4 X on cation sites, 2 Ce on cation sites and 2 anion vacancies, in a cell of 32 formula units, stress-free: the element X changes", "HfO2 with 4 Gd on cation sites, 2 X on cation sites and 2 anion vacancies, in a cell of 32 formula units, stress-free: the element X changes", "HfO2 with 2n Gd on cation sites, n Ce on cation sites and n anion vacancies, in a cell of 32 formula units, stress-free: the number n changes"], "method": "Plane-wave PAW DFT in our DFT code, with static nuclei, in a neutral periodic cell of 32 formula units, Hf26Gd4Ce2O62. Structures were searched with the learned potential PET-MAD, which also proposed the steps, and relaxed on r²SCAN+rVV10's forces at the k-point (¼, ¼, ¼). Values in r²SCAN, PBEsol and LDA are each relaxed again in that functional, on its own lattice, and HSE06's are single points on the r²SCAN+rVV10 structures. Energies, gaps and charges are taken on four k-points that include Γ, after a search for lower electronic states, which also tries spin in the main method, and in the others if the gap is narrow. A gap is between the last filled and the first empty level there, a defect's included. The smooth cutoff is centred at 570 eV, or 510 eV in HSE06. The cell's edges are free and its angles held, but for the monoclinic phase's own. The polar phase's long axis is a, its polar and spacer layers alternate along b, and its polar axis is c. Space groups are those of the pure oxides. Each phase was tested for a plateau by relaxing its atoms further, towards 0.001 eV/Å, and then its cell if they moved, and any fall of over 0.5 meV per formula unit was kept. The cations are in one fixed quasi-random arrangement. The 4f shell of Gd is held in the core. Coordinations are Hoppe's effective ones, with their weighted bond lengths. PET-MAD tried each compensating vacancy or guest anion on each site in turn, separately in each stress-free phase. With several such vacancies that reaches only a few of their arrangements, so a phase's lowest one may lie several to tens of meV per formula unit under the one that is given. The search for the tetragonal phase leans against forms in which Hf and Zr lose their eighth bond, and of two searches for a sevenfold phase, one that keeps it whole is preferred to one that half collapses. Two cells' levels are lined up by the mean electrostatic potential at their O atoms. There is no vibrational, surface or interface energy.", "known_errors": ["The checks against measurements give mean differences, for r²SCAN+rVV10 unless another method is named. Our marks were set beforehand. A value's is in brackets, and changes between compositions or stresses have to be within 50% of their size, with 80% going the right way.", "The polar phase's lattice constants, against measured ones of HfO2 with Ce, Y or Zr and of ZrO2: 0.6% off on 16 values (mark 1%). This met our marks.", "The HSE06 gap, against a film of Hf0.5Zr0.5O2: 6% too high on 1 value (mark 10%). This met our marks.", "The tetragonal phase's energy over the monoclinic's at 0 K, against the heats of that change in hot HfO2 and ZrO2: 28% too high on 2 values (mark 30%); the change is 98% off. This missed our marks.", "Whether the dopants with which one lab found a high remanent polarisation (Y, La, Sr, Ba, Nd, Sm and Er) favour polar over monoclinic HfO2, at 6.25%, more than those with a low one (Al, Ga, In, Mg, Co and Ni): 42 of 42 pairs go the right way. This met our marks. The order within either group wasn't tested.", "Which way HfO2's phases move with more Y, Sr, Ba, Mg or Ce, against experiment: 5 of 6 go the right way. This met our marks. The wrong one is Mg's.", "Other dopants weren't checked, nor the effects of vacancies or strain.", "VASP's r²SCAN+rVV10 differs by 6% on 23 energies (of 36 meV per formula unit on average).", "In undoped crystals, on 33 energies (of 47 meV per formula unit on average), the differences from the RPA are 6% for r²SCAN+rVV10, 33% for r²SCAN, 13% for PBEsol, 35% for LDA and 50% for HSE06.", "A doped cell's stress-free phases are searched twice, the second time harder. So a lower form may remain.", "Another quasi-random arrangement of the dopants changed 84 energies between phases by 24% on average, and 28 meV per formula unit at most."], "doubts": ["Some of these results are doubtful; see the notes after them."], "energy_over_the_polar_phase_meV_per_formula_unit": {"monoclinic (P2₁/c)": {"r²SCAN+rVV10": 14.7, "r²SCAN": -5.2, "HSE06": -17.2, "methods_agree_on_the_sign": "no among these, but the polar phase isn't kept in PBEsol and LDA"}, "antipolar orthorhombic (Pbca)": {"r²SCAN+rVV10": -4.1, "HSE06": 0.0, "methods_agree_on_the_sign": "too close to tell among these, but the polar phase isn't kept in PBEsol and LDA, and there is no value in r²SCAN"}, "tetragonal (P4₂/nmc)": {"r²SCAN+rVV10": -12.9, "r²SCAN": -11.2, "HSE06": -9.9, "methods_agree_on_the_sign": "yes among these, but the polar phase isn't kept in PBEsol and LDA"}}, "lowest_of_these": {"r²SCAN+rVV10": "tetragonal", "r²SCAN": "tetragonal", "HSE06": "monoclinic"}, "r²SCAN+rVV10_over_the_polar_phase_in_two_other_quasi_random_arrangements_searched_once_meV_per_formula_unit": [{"monoclinic": 3.2, "antipolar": -0.2, "tetragonal": -36.3}, {"monoclinic": -9.7, "antipolar": -11.7, "tetragonal": -30.0}], "changes": {"from": "HfO2, stress-free", "the monoclinic (P2₁/c) phase's energy over the polar phase's, in meV per formula unit": {"r²SCAN+rVV10": 58.9, "r²SCAN": 56.5, "HSE06": 52.1, "methods_agree_on_the_sign": "yes among these, but the polar phase isn't kept in PBEsol and LDA"}, "the antipolar orthorhombic (Pbca) phase's energy over the polar phase's, in meV per formula unit": {"r²SCAN+rVV10": 15.7, "HSE06": 13.4, "methods_agree_on_the_sign": "yes among these, but the polar phase isn't kept in PBEsol and LDA, and there is no value in r²SCAN"}, "the tetragonal (P4₂/nmc) phase's energy over the polar phase's, in meV per formula unit": {"r²SCAN+rVV10": -94.2, "r²SCAN": -93.9, "HSE06": -87.1, "methods_agree_on_the_sign": "yes among these, but the polar phase isn't kept in PBEsol and LDA"}, "the polar phase's gap, in eV": {"r²SCAN+rVV10": -2.91, "r²SCAN": -2.93, "HSE06": -2.62, "methods_agree_on_the_sign": "yes among these, but the polar phase isn't kept in PBEsol and LDA"}, "the polar phase's last filled and first empty levels, in eV": {"HSE06": [0.08, -2.55]}}, "phases": {"polar orthorhombic (Pca2₁)": {"search": "PET-MAD relaxed 283 starts, of which 210 kept this phase, and r²SCAN+rVV10 refined 5.", "r²SCAN+rVV10": {"a_b_c_A": [5.234, 5.12, 5.129], "volume_per_cation_site_A3": 34.36, "by_element": {"Gd": {"coordination": 6.8, "bond_A": 2.324, "bader_charge_e": 2.2}, "Hf": {"coordination": 6.6, "bond_A": 2.129, "bader_charge_e": 2.73}, "Ce": {"coordination": 7.6, "bond_A": 2.318, "bader_charge_e": 2.4}, "O": {"coordination": 3.4, "bond_A": 2.154, "bader_charge_e": -1.36}}, "mean_anion_shifts_from_fluorite_A": {"tetragonal_along_a": 0.267, "polar_along_c": 0.16, "antipolar_along_c": 0.168}, "rms_shift_from_the_pure_phase_A": 0.33}, "r²SCAN": {"a_b_c_A": [5.252, 5.132, 5.143]}, "gap_eV": {"r²SCAN+rVV10": 2.07, "r²SCAN": 2.05, "HSE06": 3.52}, "lowest_sites_found": [{"what": "anion vacancy", "bonded_sites": ["Gd", "Hf", "Hf"], "nearest_dopant_A": 2.2, "nearest_vacancy_A": 5.8}, {"what": "anion vacancy", "bonded_sites": ["Gd", "Hf", "Hf"], "nearest_dopant_A": 2.0, "nearest_vacancy_A": 5.8}]}, "monoclinic (P2₁/c)": {"search": "PET-MAD relaxed 235 starts, of which 162 kept this phase, and r²SCAN+rVV10 refined 18.", "r²SCAN+rVV10": {"a_b_c_A": [5.362, 5.192, 5.203], "angles_deg": [90.0, 90.0, 98.6], "volume_per_cation_site_A3": 35.8, "by_element": {"Gd": {"coordination": 6.6, "bond_A": 2.306, "bader_charge_e": 2.2}, "Hf": {"coordination": 6.5, "bond_A": 2.122, "bader_charge_e": 2.71}, "Ce": {"coordination": 6.6, "bond_A": 2.27, "bader_charge_e": 2.4}, "O": {"coordination": 3.3, "bond_A": 2.144, "bader_charge_e": -1.36}}}, "r²SCAN": {"a_b_c_A": [5.382, 5.21, 5.215], "angles_deg": [90.0, 90.0, 98.8]}, "PBEsol": {"a_b_c_A": [5.356, 5.194, 5.206], "angles_deg": [90.0, 90.0, 99.0]}, "LDA": {"a_b_c_A": [5.304, 5.148, 5.165], "angles_deg": [90.0, 90.0, 99.0]}, "gap_eV": {"r²SCAN+rVV10": 2.11, "r²SCAN": 2.11, "PBEsol": 1.9, "LDA": 1.92, "HSE06": 3.71}, "last_filled_and_first_empty_levels'_shifts_from_the_polar_phase_eV": {"HSE06": [-0.07, 0.13]}, "lowest_sites_found": [{"what": "anion vacancy", "bonded_sites": ["Gd", "Hf", "Hf"], "nearest_dopant_A": 2.2, "nearest_vacancy_A": 6.3}, {"what": "anion vacancy", "bonded_sites": ["Hf", "Hf", "Hf"], "nearest_dopant_A": 3.6, "nearest_vacancy_A": 6.3}]}, "antipolar orthorhombic (Pbca)": {"search": "PET-MAD relaxed 171 starts, of which 167 kept this phase, and r²SCAN+rVV10 refined 9.", "r²SCAN+rVV10": {"a_b_c_A": [5.231, 5.105, 5.128], "volume_per_cation_site_A3": 34.24, "by_element": {"Gd": {"coordination": 6.9, "bond_A": 2.326, "bader_charge_e": 2.21}, "Hf": {"coordination": 6.6, "bond_A": 2.132, "bader_charge_e": 2.72}, "Ce": {"coordination": 7.5, "bond_A": 2.316, "bader_charge_e": 2.4}, "O": {"coordination": 3.4, "bond_A": 2.155, "bader_charge_e": -1.36}}}, "gap_eV": {"r²SCAN+rVV10": 2.12, "HSE06": 3.57}, "last_filled_and_first_empty_levels'_shifts_from_the_polar_phase_eV": {"HSE06": [-0.04, 0.02]}, "lowest_sites_found": [{"what": "anion vacancy", "bonded_sites": ["Hf", "Hf", "Hf"], "nearest_dopant_A": 3.5, "nearest_vacancy_A": 3.0}, {"what": "anion vacancy", "bonded_sites": ["Gd", "Hf", "Hf"], "nearest_dopant_A": 2.0, "nearest_vacancy_A": 3.0}]}, "tetragonal (P4₂/nmc)": {"search": "PET-MAD relaxed 171 starts, of which 170 kept this phase, and r²SCAN+rVV10 refined 18.", "r²SCAN+rVV10": {"a_b_c_A": [5.209, 5.122, 5.128], "volume_per_cation_site_A3": 34.2, "by_element": {"Gd": {"coordination": 7.2, "bond_A": 2.339, "bader_charge_e": 2.22}, "Hf": {"coordination": 6.6, "bond_A": 2.131, "bader_charge_e": 2.73}, "Ce": {"coordination": 7.4, "bond_A": 2.329, "bader_charge_e": 2.41}, "O": {"coordination": 3.4, "bond_A": 2.157, "bader_charge_e": -1.36}}, "rms_shift_from_the_pure_phase_A": 0.33, "share_of_Hf_and_Zr_with_eight_bonds_of_those_that_vacancies_allow": 0.36}, "r²SCAN": {"a_b_c_A": [5.234, 5.133, 5.144]}, "PBEsol": {"a_b_c_A": [5.201, 5.117, 5.123]}, "LDA": {"a_b_c_A": [5.149, 5.074, 5.08]}, "gap_eV": {"r²SCAN+rVV10": 2.05, "r²SCAN": 2.01, "PBEsol": 1.83, "LDA": 1.89, "HSE06": 3.52}, "last_filled_and_first_empty_levels'_shifts_from_the_polar_phase_eV": {"HSE06": [-0.05, -0.05]}, "lowest_sites_found": [{"what": "anion vacancy", "bonded_sites": ["Gd", "Hf", "Hf", "Hf"], "nearest_dopant_A": 2.1, "nearest_vacancy_A": 3.3}, {"what": "anion vacancy", "bonded_sites": ["Gd", "Hf", "Hf", "Hf"], "nearest_dopant_A": 2.1, "nearest_vacancy_A": 3.3}]}, "non-polar orthorhombic (Pbcn)": {"search": "PET-MAD relaxed 403 starts, of which 43 kept this phase, and r²SCAN+rVV10 refined 7.", "not_found": "In r²SCAN+rVV10 it relaxed to a structure nearer to the polar phase. It ended 0.26 Å rms from the pure polar phase, with 3 atoms over 0.7 Å from its sites, and 29% of the way to the tetragonal phase. That end lies at +19.7 meV per formula unit from the polar phase."}}, "r²SCAN+rVV10_structure_of_the_polar_phase": {"cell_A": [[10.468, 0.0, 0.0], [0.0, 10.239, 0.0], [0.0, 0.0, 10.259]], "fractional_positions": {"Gd": "0.0029 0.0186 0.0066; 0.4958 0.5036 0.5030; 0.5004 0.7457 0.7614; 0.7400 0.5092 0.2556", "Hf": "0.0145 0.0055 0.4939; 0.0036 0.2482 0.2556; 0.9821 0.2440 0.7408; 0.0185 0.5172 0.9900; 0.0057 0.5081 0.5030; 0.9874 0.7443 0.2503; 0.9854 0.7528 0.7517; 0.2377 0.0067 0.2509; 0.2287 0.0113 0.7479; 0.2651 0.2432 0.9884; 0.2649 0.2381 0.4976; 0.2377 0.5152 0.7465; 0.2621 0.7496 0.0000; 0.2643 0.7497 0.5091; 0.5195 0.9965 0.0097; 0.5096 0.0066 0.5009; 0.4862 0.2324 0.7564; 0.4987 0.5084 0.0020; 0.4848 0.7420 0.2536; 0.7351 0.9906 0.2648; 0.7325 0.0085 0.7423; 0.7429 0.2455 0.9762; 0.7654 0.2387 0.4835; 0.7625 0.5022 0.7560; 0.7649 0.7367 0.9986; 0.7629 0.7351 0.5058", "Ce": "0.2375 0.5005 0.2539; 0.5008 0.2452 0.2439", "O": "0.1521 0.1548 0.1332; 0.1179 0.1371 0.3769; 0.1300 0.1495 0.6230; 0.1124 0.1606 0.8695; 0.0594 0.4085 0.1569; 0.1402 0.3829 0.4198; 0.0796 0.4066 0.6751; 0.1742 0.4099 0.9208; 0.1273 0.6537 0.1190; 0.1092 0.6406 0.3781; 0.1326 0.6419 0.6215; 0.1193 0.6476 0.8680; 0.0686 0.9160 0.1948; 0.1810 0.9098 0.4306; 0.0625 0.9152 0.6715; 0.1813 0.9105 0.9190; 0.3881 0.1045 0.1171; 0.3664 0.1085 0.3757; 0.3789 0.1123 0.6210; 0.3627 0.1108 0.8675; 0.3566 0.3649 0.1294; 0.3801 0.3592 0.3809; 0.3544 0.3604 0.6468; 0.4211 0.3500 0.9006; 0.3876 0.6148 0.1275; 0.3602 0.6241 0.3785; 0.3730 0.6178 0.6343; 0.3604 0.6056 0.8850; 0.3159 0.8426 0.1803; 0.4302 0.8472 0.4282; 0.3146 0.8560 0.6738; 0.4278 0.8417 0.9455; 0.6577 0.1194 0.1189; 0.6195 0.1234 0.3763; 0.6336 0.1648 0.6231; 0.6068 0.1230 0.8785; 0.6338 0.3796 0.0940; 0.6397 0.3684 0.3965; 0.6494 0.3538 0.8139; 0.6232 0.6509 0.1260; 0.6176 0.6486 0.3797; 0.6488 0.6100 0.6309; 0.6308 0.6059 0.8876; 0.5690 0.9066 0.1854; 0.6793 0.9006 0.4321; 0.5692 0.9280 0.6699; 0.6723 0.8879 0.9098; 0.8886 0.1961 0.1100; 0.8717 0.1098 0.3611; 0.8804 0.1108 0.6137; 0.8535 0.1210 0.8601; 0.8938 0.3645 0.3748; 0.8399 0.3636 0.6249; 0.8955 0.3716 0.8954; 0.8875 0.6117 0.1214; 0.8704 0.6187 0.3855; 0.8934 0.6170 0.6307; 0.8725 0.6148 0.8745; 0.8262 0.8527 0.1613; 0.9225 0.8506 0.4189; 0.8133 0.8436 0.6730; 0.9226 0.8414 0.9169"}}, "notes_on_the_results": {"doubts": ["The cell that is listed as the polar phase is strongly distorted, and lies 41% of the way to the tetragonal phase. The other energies count from it.", "In PBEsol, the polar phase distorted past our own limits for counting it as that phase, or changed its variant. It ended 0.33 Å rms from the pure polar phase, with 7 atoms over 0.7 Å from its sites, and 41% of the way to the tetragonal phase.", "In LDA, the polar phase distorted past our own limits for counting it as that phase, or changed its variant. It ended 0.33 Å rms from the pure polar phase, with 7 atoms over 0.7 Å from its sites, and 42% of the way to the tetragonal phase.", "In r²SCAN, the antipolar phase distorted past our own limits for counting it as that phase. It ended 0.28 Å rms from the pure antipolar phase, with 6 atoms over 0.7 Å from its sites, and 24% of the way to the polar phase.", "In PBEsol, the antipolar phase distorted past our own limits for counting it as that phase. It ended 0.28 Å rms from the pure antipolar phase, with 6 atoms over 0.7 Å from its sites, and 24% of the way to the polar phase.", "In LDA, the antipolar phase distorted past our own limits for counting it as that phase. It ended 0.28 Å rms from the pure antipolar phase, with 7 atoms over 0.7 Å from its sites, and 25% of the way to the polar phase.", "The cell that is listed as tetragonal is so only on average. It has distorted with the cell's own period, and only 36% of the Hf and Zr that could have eight bonds keep them. An undistorted tetragonal phase would lie higher."]}, "run_times": ["one phase's search with PET-MAD, and its r²SCAN+rVV10 relaxations in our DFT code, 20 runs (94 atoms): 923 to 6,353 s each on 8 vCPUs (AMD EPYC, Intel Xeon).", "tighter r²SCAN+rVV10 relaxations of the phases in our DFT code, 12 runs (94 atoms): 73 to 380 s each on 8 vCPUs (AMD EPYC, AMD EPYC 9755, Intel Xeon).", "r²SCAN+rVV10 single points in our DFT code, with a search for lower electronic states and Bader charges (94 atoms): 2,131 s on 8 vCPUs (Intel Xeon).", "the phases, bands and saddle relaxed again in r²SCAN, in our DFT code, with steps from PET-MAD (94 atoms): 444 s on 8 vCPUs (Intel Xeon).", "tighter r²SCAN relaxations of the phases in our DFT code (94 atoms): 299 s on 8 vCPUs (Intel Xeon).", "r²SCAN single points in our DFT code, with a search for lower electronic states (94 atoms): 364 s on 8 vCPUs (Intel Xeon).", "the phases, bands and saddle relaxed again in PBEsol, in our DFT code, with steps from PET-MAD (94 atoms): 332 s on 8 vCPUs (Intel Xeon).", "tighter PBEsol relaxations of the phases in our DFT code (94 atoms): 140 s on 8 vCPUs (AMD EPYC).", "PBEsol single points in our DFT code, with a search for lower electronic states (94 atoms): 238 s on 8 vCPUs (Intel Xeon).", "the phases, bands and saddle relaxed again in LDA, in our DFT code, with steps from PET-MAD (94 atoms): 345 s on 8 vCPUs (Intel Xeon).", "tighter LDA relaxations of the phases in our DFT code (94 atoms): 176 s on 8 vCPUs (Intel Xeon).", "LDA single points in our DFT code, with a search for lower electronic states (94 atoms): 160 s on 8 vCPUs (Intel Xeon).", "HSE06 single points in our DFT code, with a search for lower electronic states (94 atoms): 4,262 s on 16 vCPUs (Intel Xeon).", "r²SCAN+rVV10 single points in our DFT code, with a search for lower electronic states, 2 runs (94 atoms): 251 to 454 s each on 8 vCPUs (Intel Xeon)."]}